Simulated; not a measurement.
{"formula": "La2Pd4GeAs3", "space_group": "P-4m2", "property": "relaxed structure and formation energy", "method": {"name": "r²SCAN", "program": "dft", "known_error": "On compounds other than oxides and halides in our tests, it missed measured formation enthalpies by 0.06 eV per atom and volumes by 1.6% on average. Its competing phases and elements may have used any of our builds. Put on one zero, their energies agreed within 0.13 meV per atom in nine of ten, but about one magnetic run in fifty ended in another state."}, "notes": ["A learned potential took the relaxation's first steps, and DFT finished it. No distortion of lower symmetry was looked for, except any that an order of spins or orbitals brings, so the crystal may be unstable against one.", "The hull is built from a list of measured and predicted phases of these elements, in the same method. Most of those were relaxed by a learned potential and then loosely by DFT, which in a few left the potential's cell as it was.", "In our tests the cohesive energies of 22 transition metals missed by 0.4 eV per atom on average, and a compound carries its elements' errors in proportion.", "The states at the Fermi level are averaged over about 0.1 eV.", "A label such as Pd1 counts that element's sites, in the structure's order.", "Our list of phases has no other structure of this formula, so none was compared."], "values": {"formation_energy_eV_per_atom": -0.991, "energy_above_hull_meV_per_atom": 39, "cohesive_energy_eV_per_atom": 4.67, "band_gap_eV": 0.0, "states_at_fermi_level_per_eV_per_atom": 0.38, "unenhanced_sommerfeld_coefficient_mJ_per_K2_per_mol_of_atoms": 0.89, "density_g_per_cm3": 8.48, "volume_Å3_per_atom": 19.6, "magnetic_order": "none", "dimensions_of_bonding": 3, "is_polar": false, "nearest_neighbours_Å": {"Pd–As": 2.47, "Pd–Ge": 2.53, "La–As": 3.32}, "neighbours": {"La": "6 As (4 at 3.32 and 2 at 3.37 Å), 8 Pd (4 at 3.34 and 4 at 3.37 Å) and 2 Ge at 3.37 Å [LaAs₆ trigonal prism; 1 more As at 3.88 Å]", "Pd1 and Pd2": "4 As at 2.58 Å, 4 Pd at 3.11 Å and 4 La at 3.34 Å [PdAs₄ tetrahedron, angles 106 to 117°]", "Pd3": "3 As (1 at 2.47 and 2 at 2.53 Å), 2 Ge at 2.53 Å and 4 La at 3.37 Å", "Ge": "4 Pd at 2.53 Å, 4 As at 3.11 Å and 4 La at 3.37 Å", "As1": "4 Pd at 2.53 Å, 4 Ge at 3.11 Å and 4 La at 3.37 Å", "As2": "5 Pd (1 at 2.47 and 4 at 2.58 Å) and 4 La at 3.32 Å"}, "lowest_mixture_of_other_formulas": [{"formula": "LaPd2As2", "space_group": "P4/nmm", "share_of_atoms": 0.5, "formation_energy_eV_per_atom": -1.013, "structure_is_by_analogy": true}, {"formula": "Pd2Ge", "space_group": "P-62m", "share_of_atoms": 0.3, "formation_energy_eV_per_atom": -0.522, "structure_is_from": "the Materials Project"}, {"formula": "LaAs", "space_group": "Fm-3m", "share_of_atoms": 0.2, "formation_energy_eV_per_atom": -1.838, "structure_is_from": "the Materials Project"}], "energy_above_that_mixture_meV_per_atom": 39}, "structure": {"cell": {"a": 4.392, "c": 10.156}, "sites": [["La", "2g", 0, 0.5, 0.2482], ["Pd", "1a", 0, 0, 0], ["Pd", "1b", 0.5, 0.5, 0], ["Pd", "2g", 0, 0.5, 0.6227], ["Ge", "1c", 0.5, 0.5, 0.5], ["As", "1d", 0, 0, 0.5], ["As", "2g", 0, 0.5, 0.8664]], "relaxed_in": "r²SCAN", "before_relaxation": {"source": "a calculated one from the Alexandria database", "space_group": "P-4m2", "cell": {"a": 4.392, "c": 10.311}, "sites": [["La", "2g", 0, 0.5, 0.2467], ["Pd", "1a", 0, 0, 0], ["Pd", "1b", 0.5, 0.5, 0], ["Pd", "2g", 0, 0.5, 0.6252], ["Ge", "1c", 0.5, 0.5, 0.5], ["As", "1d", 0, 0, 0.5], ["As", "2g", 0, 0.5, 0.8658]]}}, "notes_on_the_results": {"notes": ["Through its 6 As, La shares faces with 2 La, edges with 2 La, 9 Pd and 2 Ge, and corners with 8 La (La–As–La 125 to 139°), 10 Pd and 4 Ge. Through their 4 As, Pd1 and Pd2 each share edges with 4 La and 4 Pd, and corners with 8 La and 8 Pd (Pd–As–Pd 117 to 122°). Through its 3 As, Pd3 shares edges with 5 La and 2 Ge, and corners with 2 La, 10 Pd (Pd–As–Pd 104 to 122°) and 4 Ge. Through its 4 As, Ge shares edges with 4 La, 4 Pd and 4 Ge, and corners with 8 La, 8 Pd and 4 Ge (Ge–As–Ge 180°).", "The formation energy is relative to double hcp La, fcc Pd (ferromagnetic in r²SCAN, unlike the real metal; the moments lower that metal by about 10 meV per Pd atom), diamond Ge and black As (not its usual form).", "No lower state came from starting with parallel spins."]}, "run_times": {"relaxation_and_ground_state": ["The learned potential PET-MAD, first guess at the structure, which DFT may not use (10 atoms): 11 s on 4 vCPUs (AMD EPYC).", "r²SCAN single point, 5 runs (10 atoms): from 13 s (192 k-points, light settings) to 27 s (432 k-points) on 4 vCPUs (AMD EPYC), summing to 1.7 min.", "r²SCAN relaxation (10 atoms, 196 k-points, 5 steps): 34 s on 4 vCPUs (AMD EPYC).", "r²SCAN single point with band energies (10 atoms, 256 k-points, bands at 115 k-points): 18 s on 16 vCPUs (AMD EPYC).", "Together these used 15 vCPU-minutes."]}}